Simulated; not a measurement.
{"formula": "BaRu2O6", "space_group": "P-31m", "property": "a calculation that gave no result", "of": {"calculation": "a search for hops corrected by DFT", "settings": {"ion": "O", "by": "interstitial", "charge": 0, "directions": 1}}, "method": {"name": "a search for hops corrected by DFT, for the crystal as relaxed in r²SCAN", "program": "UPET 0.3.1, and the DFT code"}, "notes": ["The remaining notes are on the crystal's structure and ground state.", "r²SCAN can choose the wrong magnetic order, or give one to a crystal that really has none."], "caution": "The crystal's structure or ground state is in some doubt; see the notes after the results.", "structure": {"cell": {"a": 5.248, "c": 5.636}, "sites": [["Ba", "1a", 0, 0, 0], ["Ru", "2d", "1/3", "2/3", 0.5], ["O", "6k", 0.385, 0, 0.3123]], "relaxed_in": "r²SCAN", "starting_structure": "a calculated one from the Open Quantum Materials Database"}, "ground_state": {"method": "r²SCAN", "program": "dft", "energy_above_hull_meV_per_atom": 0, "magnetic_order": "antiferromagnetic"}, "notes_on_the_results": {"notes": ["No barrier is given for interstitial O in a neutral cell, since one candidate hop's saddle wasn't reached or wasn't sought, and the learned potential's rough energy halfway along it, 0.56 eV in this supercell, leaves open that this hop gives a lower path, once 0.14 eV is allowed for that energy's error. The search ran in the learned potential PET-OMat, in a supercell of 54 atoms that repeats every 9.1 Å, with the crystal's lattice held. The supercell is neutral, but its interstitial may pass charge to the crystal's bands, and a real one may be charged. As the potential relaxes it in this supercell, without DFT, the interstitial can rest in several forms. The lowest turned up only along one of the paths, and is a pair of O atoms 1.44 Å apart that share one O site. Form A, which is 0.22 eV higher, is at (0.00, 0.47, 0.07), with 1 O at 1.41 Å. Form B, which is 0.51 eV higher, is at (0.33, 0.67, 0.11), with 1 Ru at 1.83 Å and 3 O at 2.33 Å. Form C, which is 0.86 eV higher, is at (0.09, 0.24, 0.40), with 1 Ru at 2.04 Å and 1 O at 1.43 Å. In r²SCAN, the form that turned up along a path is the lowest, and form A is 0.29 eV higher. Energies are counted from the interstitial's lowest form, and the potential's values, in the same supercell, are in brackets. Those values, all of the potential's other figures below and the lengths of the hops come from structures that the potential relaxed and DFT didn't. The interstitial's hop calculated in r²SCAN is one from form A to form B, of 1.52 Å, with its saddle at 1.10 eV (0.82). The potential's own energies, on structures that it relaxed and DFT didn't, give 0.82 eV in this supercell. Taken as they stand, DFT's give a path in the ab plane at 1.10 eV. That figure is at best an upper limit, and doesn't count as a value. The potential's own figures are also in doubt, since the interstitial's forms shift against each other by 0.19 eV between supercells of 54 and 324 atoms. Within one search, any second potential only recalculates the energies, with no atom moved, and its figures aren't given here.", "The remaining notes are on the crystal's structure and ground state.", "Without a U, the gap in r²SCAN of a compound with moments on an open d shell can be several times too narrow.", "The ground state leaves out spin–orbit coupling, which is strong on Ru, and can change or remove the moments, and with them the order and any gap."]}, "run_times": {"this_calculation": ["The learned potential PET-OMat, relaxations and nudged elastic bands for an interstitial's hops, then single points of the smaller cell in MACE-MPA-0 (55 atoms, at least 18 paths, minima and saddles relaxed again with 325 atoms): 4.1 h on 16 vCPUs (AMD EPYC).", "The learned potential PET-OMat, finite-difference Hessian to precondition DFT's steps, 3 runs (55 atoms): 36 to 48 s each on 4 vCPUs (AMD EPYC), summing to 2.1 min.", "r²SCAN single point, 11 runs (55 atoms, 9 k-points, spin-polarised): 23 to 36 s each on 16 vCPUs (AMD EPYC), summing to 5.1 min.", "Together these used 67 vCPU-hours."]}}